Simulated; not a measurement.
{"formula": "LaAg2PuO2Se2", "space_group": "P4mm", "property": "band gap", "method": {"name": "HSE06, without phonons or spin–orbit coupling", "program": "dft", "known_error": "We have no test on such magnets, and in our tests on four magnetic dioxides of actinides HSE06 missed the measured gap by 0.3 eV on average."}, "notes": ["Whether the gap is direct is judged in the zone of the magnetic cell, which is twice as large as the crystal's primitive cell and folds its bands.", "HSE06 with spin–orbit coupling isn't set up here for magnets.", "Spin–orbit coupling, which is left out, splits a partly filled f shell, and may change this gap markedly.", "The remaining notes are on the crystal's structure and ground state.", "A partly filled 5f shell has several states in r²SCAN, and a calculation can end in one that is up to 0.1 eV per atom above the lowest, with another gap and another ranking of the magnetic orders.", "r²SCAN puts the filled 5f levels of plutonium too high and the empty ones too low, so the real gap may be much wider than r²SCAN's.", "The ground state's two gaps alone don't show whether spin–orbit coupling has inverted the bands.", "r²SCAN can choose the wrong magnetic order, or give one to a crystal that really has none."], "caution": "The crystal's structure or ground state is in some doubt; see the notes after the results.", "values": {"band_gap_eV": 1.77, "gap_type": "indirect", "least_direct_gap_eV": 1.94, "band_gap_with_spin_orbit_eV": null}, "structure": {"cell": {"a": 4.079, "c": 9.404}, "sites": [["Ag", "2c", 0.5, 0, 0], ["La", "1a", 0, 0, 0.3756], ["Pu", "1b", 0.5, 0.5, 0.6318], ["O", "2c", 0.5, 0, 0.509], ["Se", "1a", 0, 0, 0.8021], ["Se", "1b", 0.5, 0.5, 0.2028]], "relaxed_in": "r²SCAN", "starting_structure": "a calculated one from the Open Quantum Materials Database"}, "ground_state": {"method": "r²SCAN", "program": "dft", "energy_above_hull_meV_per_atom": 24, "band_gap_eV": 0.58, "band_gap_with_spin_orbit_eV": 0.34, "magnetic_order": "antiferromagnetic"}, "notes_on_the_results": {"notes": ["The remaining notes are on the crystal's structure and ground state.", "The ground state's moments on plutonium are the spins alone, without the orbital moments that spin–orbit coupling brings. The real moments on plutonium, and their order, may be quite different, or they may vanish."]}, "run_times": {"this_property": ["HSE06 single point with band energies (16 atoms, 32 k-points, bands at 4 k-points, spin-polarised): 14 min on 16 vCPUs (Intel Xeon).", "PBEsol+U single point, 2 runs (16 atoms, 12 k-points, spin-polarised): 52 to 59 s each on 4 vCPUs (Intel Xeon).", "PBEsol+U search for the lowest filling of the orbitals (16 atoms, 12 k-points, spin-polarised, light settings): 22 min on 4 vCPUs (Intel Xeon).", "HSE06 single point with band energies, unfinished (16 atoms, 32 k-points, bands at 4 k-points, spin-polarised): 5.0 h on 16 vCPUs (Intel Xeon).", "Together these used 85 vCPU-hours."]}}